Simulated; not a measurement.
{"formula": "BiPtScO6", "space_group": "P4_2nm", "property": "Bader charges", "method": {"name": "r²SCAN, with Bader's analysis of the density", "program": "our DFT code", "known_error": "In our tests on over 100 crystals, our DFT code's and VASP's mean charges of an element differed by 0.01 e in the median, and by about 0.3 e at most, in perchlorates, where our DFT code's match a calculation with all the electrons."}, "notes": ["A Bader charge is not an oxidation state: in a salt it's usually smaller, and in an alloy it also counts how the atoms share the space.", "Our own script averages the atoms' charges, and gives any maximum of the density on a bond between two like atoms of a non-metal or metalloid to those atoms.", "The values leave out spin–orbit coupling."], "caution": "The crystal's structure or ground state is in some doubt; see the notes after the results.", "values": {"mean_charges_e": {"Bi": 2.57, "Pt": 1.76, "Sc": 2.15, "O": -1.08}, "mean_basin_volumes_Å3": {"Bi": 13.1, "Pt": 12.4, "Sc": 8.3, "O": 12.7}}, "structure": {"cell": {"a": 4.766, "c": 9.703}, "sites": [["Bi", "2a", 0, 0, 0], ["Pt", "2a", 0, 0, 0.3345], ["Sc", "2a", 0, 0, 0.6681], ["O", "4c", 0.1857, 0.1857, 0.4975], ["O", "4c", 0.1891, 0.1891, 0.1771], ["O", "4c", 0.2025, 0.2025, 0.8318]], "relaxed_in": "r²SCAN", "starting_structure": "a calculated one from the Alexandria database"}, "ground_state": {"method": "r²SCAN", "program": "our DFT code", "energy_above_hull_meV_per_atom": 65, "magnetic_order": "none"}, "notes_on_the_results": {"notes": ["The remaining notes are on the crystal's structure and ground state.", "In r²SCAN, a gap as narrow as this crystal's is often half the real one, or less."]}, "run_times": {"this_property": ["Our DFT code, r²SCAN single point with Bader charges (18 atoms, 192 k-points): 32 s on 4 vCPUs (AMD EPYC)."]}}